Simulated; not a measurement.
{"formula": "La12Co6Ni", "space_group": "Im-3", "property": "magnetic ground state among collinear orders", "method": {"name": "r²SCAN", "program": "dft", "known_error": "On metals of V to Ni other than oxides and halides in our tests, it told rightly whether a magnet has a net moment or is an antiferromagnet in 82 of 96, made strong magnets' net moments 14% too large on average, and gave moments to 13 of 22 that have no magnetic order. Its competing phases and elements may have used any of our builds. Put on one zero, their energies agreed within 0.13 meV per atom in nine of ten, but about one magnetic run in fifty ended in another state."}, "notes": ["The moments are spins alone, and a site's is that within a sphere whose radius is about 0.4 of its atom's shortest bond.", "The polarisation is averaged over about 0.1 eV.", "Moments that are too large can reverse the polarisation's sign, as they do in iron.", "r²SCAN puts the magnetic metals Cr, Fe and Co too low in energy beside many of their compounds, so one that has been made can seem unstable, most of all where that element is among its competing phases.", "In our tests r²SCAN made most magnetic metals' net moments too large, a few by over half. A weak moment can be several times too large, and even a large one may not be real."], "caution": "Some of these results are doubtful; see the notes after them.", "structure": {"cell": {"a": 10.051}, "sites": [["La", "24g", 0, 0.1893, 0.3047], ["Co", "12e", 0.1135, 0, 0.5], ["Ni", "2a", 0, 0, 0]], "relaxed_in": "r²SCAN", "starting_structure": "a guess, made by putting other elements into a known structure and scaling its cell"}, "values": {"magnetic_order": "ferrimagnetic", "kind_of_order_is_decided_in_this_method": false, "net_moment_μB_per_formula_unit": 0.89, "magnetisation_T": 0.02, "site_moments_μB": {"La": [0.0, -0.07], "Co": [0.95, 0.9, -0.98], "Ni": -0.1}, "spin_polarisation_at_fermi_level_percent": 0, "list_of_orders": [{"order": "the ground state's order (spins opposed in 2/3 of the Co–Co pairs at 4.05 Å and 2/3 at 6.45 Å)", "energy_meV_per_magnetic_atom": -16.7}, {"order": "spins opposed in 1/3 of the Co–Co pairs at 4.05 Å and 2/3 at 6.45 Å", "energy_meV_per_magnetic_atom": -14.4}, {"order": "spins opposed in all of the Co–Co pairs at 4.05 Å and half at 6.45 Å (0.9 μB on only 2/3 of the Co)", "energy_meV_per_magnetic_atom": -4.1}, {"order": "spins opposed in all of the Co–Co pairs at 4.05 Å and all at 6.45 Å (1.0 μB on only 2/3 of the Co)", "energy_meV_per_magnetic_atom": -3.2}, {"order": "parallel spins", "energy_meV_per_magnetic_atom": 0}]}, "ground_state": {"method": "r²SCAN", "program": "dft", "energy_above_hull_meV_per_atom": 130}, "notes_on_the_results": {"notes": ["By their coarse meshes of k-points, the list's energies can be several meV off.", "The magnetic order is undecided, since the lowest states are too close to rank with confidence. One of them has opposed spins and no net moment, and the values are for another. Spins are parallel out to 2.28 Å, and opposed in 2/3 of the Co–Co pairs at 4.05 Å.", "This is the lowest state found from ten collinear starts. The list's distances and energies, per Co, are from rougher runs with fewer k-points, on the structure relaxed from parallel spins. With the full k-points, and relaxed only where that promised a gain, this state lies 16.8 meV per Co below parallel spins. Relaxing this order promised next to no gain, so its structure is the one to which the parallel start relaxed. The list leaves out further states, from −0.9 up.", "By our own fit to the orders' energies, the couplings compete. So a non-collinear order, which this search leaves out, is likely to be lower."]}}